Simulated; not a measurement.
{"material": "amorphous B₆₇N₃₃ at 2.157 g/cm³", "family": "covalent amorphous films", "design": {"base": "B", "second": "N", "second_percent": 33, "third": null, "third_percent": 0, "fourth": null, "fourth_percent": 0, "packing": 68}, "nominal_atomic_percent": {"B": 67.0, "N": 33.0}, "method": "One cell of this glass, which learned potentials quenched from the melt and DFT then relaxed. One cell's values scatter about the glass's. Springs hindered gas molecules from forming while it was hot, and where there is Si they also hinder any O from bonding to C or H. The density is an input. So fast a quench leaves far more dangling bonds than a real film has, and the composition may really crystallise or unmix. VASP then calculated the cells in r²SCAN+rVV10 at one k-point, without spin. A cell counts as relaxed if no force is over 0.15 eV/Å. A learned potential proposes how the ions follow a strain or a field, and directions in which it slides are pinned. That can leave one cell's modulus a fifth too high. The moduli are Voigt's averages, an upper bound. Neighbours are counted within 0.4 Å of the sum of their covalent radii but not across four-membered rings, and their means are over the atoms other than hydrogen. The mean bond length averages each kind of bond's median, and leaves out bonds to hydrogen. The formation energy is from the elements' crystals and molecules, whose runs had their own cutoff and k-meshes, with no correction. The electrons' responses are plain r²SCAN's. The spectrum is of independent electrons on a finer mesh, with the empty bands raised by HSE06's shift. The index is at 633 nm, from ε∞ in a finite field, with that spectrum's dispersion. A defect's absorption can pull a cell's index below √ε∞.", "check_against_measurements": {"summary": "Against measurements on deposited films, at their measured densities, this method's mean error, and its root-mean-square error in a change, were: Young's modulus 15% high and 31% (9 cases, and 4 with no value); index 31% high and 76% (10 cases, and 7 with no value); dielectric constant κ 4% low and 23% (13 cases, and 1 with no value). Over amorphous materials of all sorts, they were 1% high and 2% for 50 bond lengths, and 1% high and 13% for 53 coordination numbers. The index did no better than predicting no change. No formation energy or thermal conductivity was compared.", "properties": {"Young's modulus": {"bar": "missed, with an error in a change of 31%, against a bar of 22% and 143% for predicting no change", "least_change_taken_as_resolved": "37%"}, "dielectric constant κ": {"bar": "missed, with an error in a change of 23%, against a bar of 15% and 40% for predicting no change", "least_change_taken_as_resolved": "27%"}, "mean bond length": {"bar": "missed, with an error in a change of 2.7% among films, against a bar of 2% and 22% for predicting no change", "least_change_taken_as_resolved": "4%"}, "mean coordination number": {"bar": "missed, with an error in a change of 13% (15% among films), against a bar of 10% and 69% for predicting no change", "least_change_taken_as_resolved": "17%"}}, "failed": {"refractive index": "an error in a change of 76%, against a bar of 3.5% and 18% for predicting no change"}}, "atoms_in_the_cell": {"B": 67, "N": 33}, "density_g_per_cm3": 2.157, "youngs_modulus_gpa": 218.244, "mean_coordination": 3.94, "mean_bond_length_angstrom": 1.626, "formation_energy_ev_per_atom": -0.473, "pressure_gpa": -2.894, "bulk_modulus_gpa": 139.305, "shear_modulus_gpa": 88.08, "failures": [], "structure_from_the_learned_potential": {"cubic_cell_side_angstrom": 9.703, "positions_angstrom": {"B": [[8.707, 2.797, 7.734], [1.971, 1.613, 9.209], [5.344, 6.82, 8.032], [3.624, 4.13, 9.009], [6.535, 2.974, 5.258], [1.559, 1.442, 7.417], [4.088, 8.666, 5.829], [2.274, 9.402, 9.288], [8.479, 3.057, 3.364], [0.176, 1.929, 5.334], [6.791, 5.783, 3.659], [7.941, 7.273, 1.958], [8.494, 0.074, 1.259], [3.983, 0.661, 5.641], [6.49, 1.307, 9.434], [2.432, 5.121, 3.722], [8.166, 6.543, 4.766], [7.667, 4.72, 1.492], [4.008, 9.227, 0.012], [3.457, 2.611, 0.045], [8.535, 1.655, 8.995], [8.022, 0.251, 5.458], [1.311, 2.684, 3.357], [4.023, 2.091, 1.661], [4.093, 3.946, 3.645], [2.737, 0.863, 2.196], [0.907, 0.114, 2.826], [4.162, 3.353, 6.972], [5.064, 8.44, 8.536], [4.87, 0.478, 8.485], [6.021, 3.391, 3.035], [4.938, 7.201, 9.613], [2.859, 8.892, 1.318], [7.064, 2.412, 8.166], [7.405, 3.249, 6.761], [2.322, 0.943, 4.96], [4.571, 7.694, 6.975], [2.252, 2.245, 1.168], [5.245, 9.438, 2.767], [5.579, 9.557, 5.149], [6.173, 3.68, 8.921], [9.698, 0.563, 7.378], [6.366, 1.659, 6.665], [5.733, 5.258, 1.239], [1.774, 7.421, 3.156], [2.569, 9.333, 5.954], [9.528, 8.317, 4.394], [0.283, 3.862, 1.449], [1.498, 5.634, 9.398], [2.507, 5.336, 7.228], [5.597, 5.254, 7.35], [2.769, 7.758, 6.512], [6.469, 4.645, 6.001], [5.014, 3.847, 5.235], [1.473, 0.548, 0.893], [1.677, 9.318, 7.551], [3.75, 6.434, 2.092], [1.058, 6.524, 5.32], [0.341, 2.03, 8.428], [4.904, 2.241, 5.836], [4.289, 0.253, 1.638], [0.884, 8.21, 8.767], [4.555, 1.479, 7.187], [2.245, 3.346, 5.576], [7.38, 8.628, 3.403], [9.446, 6.072, 0.367], [4.8, 1.279, 0.29]], "N": [[3.601, 5.286, 2.972], [8.238, 6.158, 1.113], [2.779, 7.547, 2.116], [2.323, 3.684, 4.185], [0.73, 6.9, 9.336], [2.706, 5.243, 8.694], [7.789, 8.689, 1.915], [4.832, 6.386, 1.069], [5.967, 9.08, 3.789], [4.688, 2.931, 2.703], [6.694, 0.392, 5.936], [7.81, 0.89, 0.259], [7.525, 7.009, 3.378], [6.522, 4.422, 0.379], [0.516, 4.842, 0.421], [9.142, 0.956, 6.063], [6.369, 4.886, 2.574], [1.61, 2.049, 5.926], [0.166, 0.413, 1.62], [1.957, 6.495, 6.504], [0.882, 8.502, 3.471], [7.104, 2.84, 3.848], [4.903, 4.137, 8.164], [2.881, 4.079, 6.62], [9.661, 2.624, 4.094], [8.67, 3.786, 2.08], [1.903, 1.129, 3.479], [1.32, 3.046, 1.948], [9.404, 7.102, 5.235], [7.144, 5.586, 5.031], [8.367, 9.179, 4.337], [1.596, 6.23, 3.995], [0.134, 8.886, 7.805]]}}, "structure_relaxed_by_dft": {"cubic_cell_side_angstrom": 9.703, "positions_angstrom": {"B": [[8.683, 2.475, 7.4], [2.072, 1.7, 9.231], [5.543, 6.804, 7.998], [3.669, 4.169, 9.008], [6.473, 2.988, 5.28], [1.562, 1.4, 7.339], [4.139, 8.825, 6.1], [2.478, 9.612, 9.154], [8.465, 3.011, 3.395], [0.171, 1.961, 5.366], [6.829, 5.776, 3.673], [7.976, 7.298, 1.996], [8.566, 0.1, 1.262], [3.963, 0.722, 5.626], [6.568, 1.445, 9.558], [2.402, 5.098, 3.686], [8.193, 6.523, 4.782], [7.68, 4.686, 1.545], [4.184, 9.404, 9.625], [3.537, 2.655, 0.081], [8.685, 1.585, 8.936], [7.976, 0.306, 5.543], [1.311, 2.677, 3.381], [4.071, 2.104, 1.717], [4.179, 4.024, 3.607], [2.786, 0.862, 2.172], [0.895, 0.067, 2.828], [4.143, 3.496, 6.866], [4.936, 8.218, 8.617], [3.741, 1.243, 8.692], [6.062, 3.383, 3.097], [5.107, 6.907, 9.57], [2.931, 8.945, 1.22], [7.014, 2.302, 8.128], [7.323, 3.261, 6.803], [2.35, 0.941, 4.872], [4.999, 7.913, 7.03], [2.299, 2.263, 1.208], [5.287, 9.415, 2.779], [5.583, 9.527, 5.201], [6.255, 3.672, 8.844], [0.011, 0.543, 7.452], [6.244, 1.694, 6.69], [5.765, 5.138, 1.265], [1.782, 7.423, 3.091], [2.588, 9.367, 5.962], [9.548, 8.314, 4.43], [0.275, 3.794, 1.477], [1.442, 5.498, 9.342], [2.487, 5.368, 7.229], [5.627, 5.235, 7.339], [2.502, 7.891, 6.522], [6.491, 4.65, 5.999], [5.004, 3.92, 5.215], [1.596, 0.548, 0.854], [1.753, 9.237, 7.613], [3.725, 6.392, 2.026], [1.072, 6.51, 5.265], [0.448, 1.998, 8.387], [4.831, 2.319, 5.839], [4.344, 0.274, 1.624], [0.435, 7.832, 8.447], [4.385, 1.596, 7.171], [2.191, 3.368, 5.578], [7.413, 8.65, 3.47], [9.384, 5.957, 0.388], [4.93, 1.338, 0.336]], "N": [[3.565, 5.258, 2.916], [8.237, 6.145, 1.174], [2.786, 7.549, 2.019], [2.205, 3.705, 4.209], [0.582, 6.743, 9.216], [2.703, 5.257, 8.705], [7.843, 8.727, 1.963], [4.848, 6.234, 1.059], [5.961, 9.039, 3.844], [4.724, 2.93, 2.755], [6.641, 0.418, 5.971], [7.9, 0.961, 0.271], [7.539, 7.028, 3.409], [6.565, 4.346, 0.382], [0.477, 4.75, 0.411], [9.014, 1.145, 6.244], [6.413, 4.857, 2.605], [1.621, 1.986, 5.872], [0.271, 0.343, 1.553], [1.969, 6.528, 6.487], [0.86, 8.474, 3.456], [7.117, 2.796, 3.898], [4.908, 4.143, 8.139], [2.774, 4.089, 6.644], [9.655, 2.552, 4.106], [8.678, 3.754, 2.129], [1.914, 1.081, 3.453], [1.34, 3.031, 1.969], [9.428, 7.071, 5.239], [7.187, 5.563, 5.041], [8.401, 9.205, 4.458], [1.628, 6.245, 3.957], [0.109, 8.84, 7.679]]}}, "run_times": ["melt and quenches on learned NEPs in LAMMPS, and an anneal on PET-MAD-S 1.6, 6 runs (100 atoms): 5,271 to 5,861 s each on 4 vCPUs (AMD EPYC).", "r²SCAN+rVV10 relaxation in VASP, 5 runs (100 atoms): 423 to 966 s each on 16 vCPUs (AMD EPYC).", "r²SCAN response to a field in VASP, 4 runs (100 atoms): 633 to 1,695 s each on 16 vCPUs (AMD EPYC, Intel Xeon).", "r²SCAN response to a field in VASP (again, by damped steps, as the Born charges had missed their sum rule), with no result: 4,628 s on 16 vCPUs (AMD EPYC).", "r²SCAN+rVV10 force constants in VASP, 4 runs (100 atoms): 361 to 597 s each on 16 vCPUs (AMD EPYC, Intel Xeon).", "r²SCAN+rVV10 elastic constants in VASP, 5 runs (100 atoms): 625 to 1,078 s each on 16 vCPUs (AMD EPYC, Intel Xeon).", "HSE06 levels in VASP, 4 runs (100 atoms): 50 to 71 s each on 16 vCPUs (AMD EPYC).", "r²SCAN optical spectrum in VASP, 4 runs (100 atoms): 267 to 278 s each on 16 vCPUs (AMD EPYC).", "r²SCAN response to a field in VASP (again, by damped steps, as the Born charges had missed their sum rule) (100 atoms): 2,973 s on 16 vCPUs (AMD EPYC)."]}